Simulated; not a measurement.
{"formula": "Sr3BCNCl2", "space_group": "Pnma", "property": "large polarons", "method": {"name": "r²SCAN, by Fröhlich's model and Feynman's solution of it, from the band masses, the Born charges and the vibrations at Γ", "program": "dft", "known_error": "In our tests on six simple semiconductors and halides, the electrons' coupling lay within 20% of the value that follows from measurements in five (listed by Devreese, arXiv:cond-mat/0004497) and was half of it in CuCl (whose measured phonon we took from memory), and holes, edges of d or f bands and compounds of Pb, Bi or Po weren't tested."}, "notes": ["Masses are in electron masses, at the polar phonons' energy from each band edge, and α is the Fröhlich coupling. The model leaves out short-range forces, which can trap a carrier whatever its α.", "Here k is in the reciprocal vectors of the cell that is given.", "The remaining notes are on the crystal's structure and ground state.", "The gap in r²SCAN is typically 20 to 30% too narrow, by our tests."], "caution": "Some of these results are doubtful; see the notes after them.", "structure": {"cell": {"a": 14.617, "b": 4.073, "c": 11.674}, "sites": [["Sr", "4c", 0.1111, 0.25, 0.1325], ["Sr", "4c", 0.3241, 0.25, 0.3016], ["Sr", "4c", 0.3573, 0.25, 0.9381], ["B", "4c", 0.2557, 0.25, 0.6089], ["C", "4c", 0.2849, 0.25, 0.7265], ["N", "4c", 0.2426, 0.25, 0.4935], ["Cl", "4c", -0.0028, 0.25, 0.3603], ["Cl", "4c", 0.0435, 0.25, 0.8915]], "relaxed_in": "r²SCAN", "starting_structure": "a calculated one from the Materials Project"}, "values": {"electron_frohlich_coupling": 2.33, "electron_polaron_binding_meV": 96, "electron_polaron_mass_m_e": 1.0, "hole_frohlich_coupling": null, "hole_polaron_binding_meV": null, "hole_polaron_mass_m_e": null, "mean_longitudinal_polar_phonon_meV": 40}, "ground_state": {"method": "r²SCAN", "program": "dft", "energy_above_hull_meV_per_atom": 0, "magnetic_order": "none"}, "notes_on_the_results": {"notes": ["ε∞ is 3.92 and ε₀ is 9.74, and 1/ε∞ − 1/ε₀, as a mean over directions, is 0.152. The longitudinal polar modes that screen most lie between 22 and 47 meV.", "Electrons, at Γ: the conductivity mass is 0.64, and α uses ⟨√m⟩² = 0.65. Summed over the polar modes, α is 2.33, and with a mean phonon of 40 meV the length √(ħ/2mω) is 12.1 Å. The polaron is bound by 96.0 meV, and its mass is 1.0. Another valley at a point near k = (0, 0.48, 0), 0.13 eV further from the gap, is left out.", "Holes, at Γ: the conductivity mass is 1.8, and α uses ⟨√m⟩² = 2.7. Summed over the polar modes, α is 4.79, and with a mean phonon of 40 meV the length √(ħ/2mω) is 5.9 Å. The polaron is bound by 205 meV, and its mass is 6.8. By direction and band, the masses run from about 0.90 to 6.9 or more, so one mass stands for them only roughly. So heavy a carrier, with so short a length, may really be a small polaron, which this model doesn't describe. None of these numbers for the holes counts as a value, since in some directions their band turns back short of the energy at which its mass is fitted, which can make the conductivity mass several times too light, and since in r²SCAN another valley at a point near k = (0.01, 0.47, 0.02), or a flat stretch of the band, lies within 0.05 eV of their edge, and the model leaves that out.", "The lowest vibration at Γ, at 14 cm⁻¹, is too near zero to tell whether the crystal would distort."]}, "run_times": {"this_property": ["r²SCAN DFPT Γ-point phonons, permittivity and Born charges with their ground state (32 atoms, 24 k-points, further k-points of its own for the field's response): 5.0 min on 16 vCPUs (Intel Xeon).", "r²SCAN single point with band energies, 6 runs (32 atoms, 12 k-points): from 9 s (bands at 10 k-points) to 24 s (bands at 56 k-points) on 16 vCPUs, summing to 88 s.", "r²SCAN single point with band energies (32 atoms, 12 k-points, bands at 2 k-points): 52 s on 4 vCPUs (Intel Xeon).", "Together these used 1.8 vCPU-hours."]}}